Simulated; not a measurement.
{"formula": "BaNi2As4", "space_group": "I4/mmm", "property": "optical response and colour of a metal", "method": {"name": "r²SCAN", "program": "dft", "known_error": "In our tests on 21 metals, its reflectance near 633 nm missed the measured one by 4 percentage points in the median, but by 19 to 28 in copper, TiN and AuAl₂, and in an earlier test by 38 in VN."}, "notes": ["The spectrum is that of independent particles, without local fields or spin–orbit coupling. The free electrons' damping isn't calculated, but taken as 0.1 eV. The transitions between bands are smeared by 0.1 eV, and their lifetimes, which would smooth peaks and dips, are left out.", "A reflectance is a flat surface's at normal incidence, and the colour is that of its mirror reflection in daylight. They and ε are means over polarisations. The film is free-standing and has that mean ε, and the sunlight is AM1.5G. The sphere is far smaller than the wavelength, and a value for a range is a mean over photon energy. The dip is the lowest clear local minimum from 390 to 750 nm, and its place is only rough.", "The lowest plasmon is taken as the first energy at which ε₁ rises through zero with an ε₂ under 2, or under 5 if that zero is sharp. The strongest peak of energy loss can lie far higher. Over 8 eV ε₁ often grazes zero, so the plasmon can be many eV wide, and another zero could have counted. Its energy hasn't been tested against measurement."], "caution": "The crystal's structure or ground state is in some doubt; see the notes after the results.", "structure": {"cell": {"a": 7.018, "c": 5.991}, "sites": [["Ba", "2a", 0, 0, 0], ["Ni", "4d", 0, 0.5, 0.25], ["As", "8j", 0.2471, 0.5, 0]], "relaxed_in": "r²SCAN", "starting_structure": "a guess, made by putting other elements into another crystal's structure, and relaxing or resizing it with learned potentials"}, "values": {"unscreened_plasma_energy_of_free_electrons_eV": 3.18, "least_unscreened_plasma_energy_over_polarisations_eV": 2.85, "polarisation_of_plasmon_and_onset": "across c", "lowest_plasmon_eV": 13.62, "interband_onset_eV": null, "reflectance_percent": {"450 nm": 36, "550 nm": 43, "633 nm": 54, "650 nm": 56}, "permittivity_at_633_nm": {"ε1": -3.2, "ε2": 16}, "dip_in_reflectance": {"wavelength_nm": 450, "reflectance_percent": 36}, "interband_ε2": {"0.5 eV": 33, "0.75 eV": 22, "1 eV": 14, "1.25 eV": 16, "1.5 eV": 28, "2 eV": 15, "3 eV": 14, "5 eV": 7.5}, "plasmonic_quality_−ε1/ε2_at_633_nm": 0.2, "colour_CIELAB": {"L*": 74, "a*": 2, "b*": 8, "C*": 9}, "sunlight_absorbed_by_an_opaque_piece_percent": 49, "daylight_through_a_10_nm_film_percent": 34, "width_of_hyperbolic_range_eV": 0.0, "absorption_of_a_small_sphere_in_water_um2_per_um3": {"400 to 700 nm": 18, "700 to 1350 nm": 5.2}, "mean_interband_ε2_from_800_to_2500_nm": 21}, "ground_state": {"method": "r²SCAN", "program": "dft", "energy_above_hull_meV_per_atom": 61, "magnetic_order": "none"}, "notes_on_the_results": {"notes": ["The free electrons' plasma energy is 3.18 eV (3.3 across c and 2.9 along c). The plasmon is given for light polarised across c, where the crystal conducts best. That polarisation's ε₁ first rises through zero at 1.03 eV, but with an ε₂ of 17 that is too damped to count as a plasmon. The lowest zero that is sharp, or has little loss, is the plasmon at 13.62 eV.", "Up to 8 eV, the mean ε₂ of the transitions between bands has local peaks of 28 at 1.6 eV, 14 at 3.0 eV and 9.1 at 6.4 eV. For light polarised across c, the ε₂ of the transitions between bands is already over 1 at 0.3 eV, the lowest energy that is looked at, so no onset is given. A clear window, in which it stays under 1 just above the plasmon, is looked for only where the plasmon lies under 5 eV.", "At 633 nm, depending on the polarisation, it reflects 57% across c and 49% along c, a contrast of 8 points.", "Between 0.5 and 5 eV, a small sphere of it in water absorbs with its most prominent peak at 2.61 eV, where its cross-section for each volume is 27 μm² per μm³ and ε is −2.3 + 6.3i for the polarisation that absorbs most. By 5 eV that cross-section has risen further, to 55. The sphere's plasmon needs ε₁ near −3.5 and a small ε₂.", "From 3.02 eV to 3.69 eV, ε₁ is negative for one polarisation and positive for another, and that is the widest of several such stretches. But to count as hyperbolic it has to be larger in size than ε₂ in both, and no such range is 0.05 eV wide. Within that stretch it comes nearest at 3.41 eV, where ε is −1.7 + 9.2i across c and 1.3 + 7.3i along c.", "The remaining notes are on the crystal's structure and ground state.", "Another structure of this formula, one built by analogy with a form of BaNi₂P₄, in space group Immm, lies 7 meV per atom below the crystal."]}, "run_times": {"this_property": ["r²SCAN single point with independent-particle optics (7 atoms, 360 k-points, 112 bands, k·p interpolation between the k-points): 65 s on 4 vCPUs (Intel Xeon)."]}}